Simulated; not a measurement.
{"formula": "SnS2", "space_group": "P-3m1", "property": "point defect", "of": {"defect": "Nb on Sn's site"}, "method": {"name": "DD-RSH-CAM supercell at one k-point, with the atoms relaxed from where r²SCAN+rVV10 left them after a search in PBEsol, and corrected for its size, with r²SCAN+rVV10's changes of energy in a larger supercell of 108 atoms", "program": "VASP 6.6.1, with our DFT code for the band gap and the permittivities, and pydefect 0.10.1 for the correction", "known_error": "Seventeen donors' levels were 0.19 eV from measured ones on average, but the six deeper than 0.1 eV were 0.4 off and the worst 1.7; those tests had no larger supercell and no relaxation in the hybrid."}, "notes": ["Charges from +1 to −3 were calculated, in a supercell of 54 atoms whose images lie 11.0 Å apart. There, at one mean-value k-point, away from Γ, VASP relaxed 17 defect structures with PBEsol, and then, with r²SCAN+rVV10, the best at each charge that the defect held. A relaxation stops, often at its first step in the second functional, once it is predicted to gain under 4 meV more in the first or 8 meV in the second, and that gain is counted. One that runs out of steps may have up to 50 meV left. The size correction (after Kumagai and Oba) uses a static permittivity of 5.6 to 17.0 by axis.", "The remaining notes are on the crystal's structure and ground state.", "The gap in r²SCAN+rVV10 is typically 20 to 30% too narrow, by our tests."], "caution": "Some of these results are doubtful; see the notes after them.", "structure": {"cell": {"a": 3.661, "c": 5.965}, "sites": [["Sn", "1a", 0, 0, 0], ["S", "2d", "1/3", "2/3", 0.2455]], "relaxed_in": "r²SCAN+rVV10", "starting_structure": "a calculated one from the Materials Project"}, "values": {"stable_charges": null, "transition_levels": null}, "ground_state": {"method": "r²SCAN+rVV10", "program": "our DFT code", "energy_above_hull_meV_per_atom": 0, "magnetic_order": "none"}, "notes_on_the_results": {"notes": ["VASP then relaxed the perfect cell and four of the defect's structures in DD-RSH-CAM, on the same lattice but without dispersion forces. The perfect cell's atoms moved by up to 0.03 Å, which gained 0.17 eV, and the defect's structures were given the same moves beforehand. The valence-band top is the perfect cell's highest level, moved by r²SCAN's step from its k-point to the true top. The gap of 2.79 eV is DD-RSH-CAM's by our DFT code on r²SCAN's structure, plus the 0.10 eV by which relaxing widened it at the cell's k-point. These values leave out spin–orbit coupling, which hardly changes the ground state's gap. DD-RSH-CAM's share of exact exchange falls from 100% at short range to 15% at long range, which is the inverse of the crystal's electronic permittivity, and is half way between at 0.4 Å.", "With r²SCAN+rVV10, VASP also relaxed the states that are stable or nearly so in a larger supercell, of 108 atoms whose images lie 14.0 Å apart, and corrected them likewise. That changed their energies by −0.01 eV at +1, +0.14 eV at 0 and +0.09 eV at −1. DD-RSH-CAM wasn't run in that cell, and its energies at those charges are given the same changes. A still larger cell might move a level by up to as much again, either way.", "Its levels in DD-RSH-CAM aren't settled, since not every run finished soundly.", "Counting from the valence-band top, the study from r²SCAN+rVV10's energies, in HSE06's gap of 2.3 eV, has (+1/0) at 1.37 eV; (0/−1) at 2.04 eV. That puts (+1/0) 0.95 eV and (0/−1) 0.28 eV below HSE06's conduction-band bottom.", "These further numbers aren't settled. By DD-RSH-CAM's own states, at +1, 0 and −1, (+1/0) lies 1.39 eV below the conduction-band bottom, and (0/−1) lies 0.42 eV below the conduction-band bottom."]}, "run_times": {"this_property": ["Our DFT code, r²SCAN DFPT permittivity and Born charges with their ground state (3 atoms, 243 k-points, 243-point k-mesh for the density and further k-points of its own for the field's response): 19 s on 4 vCPUs (Intel Xeon).", "Our DFT code, RPA@r²SCAN dielectric matrix at one q-point with its ground state (3 atoms, 9 k-points, 621 empty bands, 150 eV screening cutoff): 5 s on 4 vCPUs (AMD EPYC).", "Our DFT code, DD-RSH-CAM single point (3 atoms, 196 k-points): 10 s on 16 vCPUs (AMD EPYC).", "Our DFT code, DD-RSH-CAM's screened stand-in single point with band energies (3 atoms, 196 k-points, bands at 6 k-points): 34 s on 16 vCPUs (AMD EPYC).", "Our DFT code, r²SCAN single point, 2 runs (3 atoms): 4 s (196 k-points) and 5 s (700 k-points) on 4 vCPUs (AMD EPYC).", "Our DFT code, r²SCAN single point with band energies, 4 runs (3 atoms): from 3 s (196 k-points, bands at 32 k-points) to 4 s (288 k-points, bands at 4 k-points) on 4 vCPUs (AMD EPYC), summing to 15 s.", "Our DFT code, HSE06 single point with band energies (3 atoms, 196 k-points, bands at 6 k-points): 25 s on 16 vCPUs (AMD EPYC).", "Our DFT code, r²SCAN DFPT Γ-point phonons, permittivity and Born charges with their ground state (3 atoms, 243 k-points, 243-point k-mesh for the density and further k-points of its own for the field's response): 14 s on 4 vCPUs (AMD EPYC).", "pydefect, finite-size charge corrections, 22 runs: 2 to 4 s each on 4 vCPUs (AMD EPYC), summing to 50 s.", "Its runs, timed or not, include those on the perfect crystal, and the semilocal search for the defect's structures."]}}